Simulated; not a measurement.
{"formula": "Zr3TiO8", "space_group": "I-42m", "property": "point defect", "of": {"defect": "interstitial H"}, "method": {"name": "DD-RSH-CAM supercell at one k-point, with the atoms held where r²SCAN left them after a search in PBEsol, and corrected for its size", "program": "Our DFT code for the hybrid's energies, with VASP 6.6.1 for the search and the defect's orbitals, our DFT code for the band gap and the permittivities, and pydefect 0.10.1 for the correction", "known_error": "Hydrogen's levels were 0.13 eV from measured ones on average in eight semiconductors, though in wide gaps it came out deep where a shallow state is also seen. Those checks against measurement, and any on this hybrid's levels in the notes, took its energies from VASP, and weren't repeated with our DFT code's, which are used here."}, "notes": ["Charges from +1 to −1 were calculated, in a supercell of 60 atoms whose images lie 9.5 Å apart. There, at one mean-value k-point, away from Γ, VASP relaxed twelve defect structures with PBEsol, and then, with r²SCAN, the best at each charge that the defect held. A relaxation stops, often at its first step in the second functional, once it is predicted to gain under 4 meV more in the first or 8 meV in the second, and that gain is counted. One that runs out of steps may have up to 50 meV left. The size correction (after Kumagai and Oba) uses a static permittivity of 18 to 49 by axis.", "Only its likeliest places were calculated, so a lower one may have been missed. Only the nearest neighbours are listed, so longer bonds may be left out.", "The remaining notes are on the crystal's structure and ground state.", "In a wide-gap oxide of Ti, V, Nb, Ta, Mo or W, the gap in r²SCAN is typically 0 to 15% below the measured edge of absorption, by our tests."], "caution": "Some of these results are doubtful; see the notes after them.", "values": {"host_band_gap_eV": 6.13, "stable_charges": [1, 0, -1], "transition_levels": [{"charges": "+1/0", "above_valence_band_eV": 4.51, "below_conduction_band_eV": 1.62}, {"charges": "0/-1", "above_valence_band_eV": 5.03, "below_conduction_band_eV": 1.11}]}, "structure": {"cell": {"a": 5.041, "c": 10.462}, "sites": [["Zr", "2a", 0, 0, 0], ["Zr", "4d", 0, 0.5, 0.25], ["Ti", "2b", 0, 0, 0.5], ["O", "8i", 0.2073, 0.2073, 0.1572], ["O", "8i", 0.2222, 0.2222, 0.4085]], "relaxed_in": "r²SCAN", "starting_structure": "a calculated one from the Materials Project"}, "ground_state": {"method": "r²SCAN", "program": "our DFT code", "energy_above_hull_meV_per_atom": 22, "magnetic_order": "none"}, "notes_on_the_results": {"notes": ["VASP then ran DD-RSH-CAM on four of the defect's structures and on the perfect cell, with the atoms held. Those are the states that were stable in r²SCAN or might become so, and the hybrid hasn't tested any other charge. The valence-band top is the perfect cell's highest level, moved by r²SCAN's step from its k-point to the true top, and the gap of 6.1 eV is DD-RSH-CAM's by our DFT code. DD-RSH-CAM's share of exact exchange falls from 100% at short range to 19% at long range, which is the inverse of the crystal's electronic permittivity, and is half way between at 0.3 Å. Where a band edge is made of d levels whose shell isn't full, DD-RSH-CAM's gap can be far too wide: by 1 to 3 eV in the monoxides from MnO to NiO (Liu et al., 2020, J. Phys.: Condens. Matter 32, 015502). In our tests it is 0.7 eV too wide in TiO₂, whose shell is empty, and in LiCoO₂, whose cobalt has no moment, it is 6.5 eV where HSE06 gives 4.2. Our DFT code then ran each of VASP's DD-RSH-CAM supercells again, with its own PAW files, starting from VASP's spins, and sought no other spin. The hybrid's energies and forces, the potentials for its size corrections and the perfect cell's levels are all our DFT code's. VASP's runs give only the shapes and heights of the defect's orbitals, which decide whether a state counts, and the atoms' shares of the spin.", "As the Fermi level rises through the gap, the defect's charge goes from +1 to 0, then −1. (+1/0) lies 4.51 eV above the valence-band top and 1.62 eV below the conduction-band bottom. (0/−1) lies 5.03 eV above the valence-band top and 1.11 eV below the conduction-band bottom.", "Counting from the valence-band top, the study from r²SCAN's energies, in HSE06's gap of 5.1 eV, has (+1/−1) at 4.00 eV. That puts (+1/−1) 1.13 eV below HSE06's conduction-band bottom.", "At a charge of +1, it has 1 O at 0.99 Å. At a charge of 0, with one unpaired electron and 97% of the atoms' spin on one Ti, it has 1 O at 0.99 Å. At a charge of −1, it has 2 Zr at 1.97 Å and 6 O at 2.13 to 2.29 Å.", "At a charge of 0, DD-RSH-CAM leaves a force of 0.8 eV/Å, net of any in the perfect cell, on an atom, so that state might gain up to some tenths of an eV by relaxing."]}, "run_times": {"this_property": ["Our DFT code, r²SCAN DFPT permittivity and Born charges with their ground state (12 atoms, 75 k-points, further k-points of its own for the field's response): 14 s on 4 vCPUs (Intel Xeon 6975P-C).", "Our DFT code, RPA@r²SCAN dielectric matrix at one q-point with its ground state (12 atoms, 9 k-points, 1,193 empty bands, 150 eV screening cutoff): 40 s on 16 vCPUs (AMD EPYC).", "Our DFT code, DD-RSH-CAM single point (12 atoms, 75 k-points): 21 s on 16 vCPUs (AMD EPYC).", "Our DFT code, DD-RSH-CAM's screened stand-in single point with band energies (12 atoms, 75 k-points, bands at 6 k-points): 60 s on 16 vCPUs (AMD EPYC).", "Our DFT code, r²SCAN single point (12 atoms, 75 k-points): 4 s on 4 vCPUs (AMD EPYC 9R45).", "Our DFT code, HSE06 single point with band energies (12 atoms, 75 k-points, bands at 6 k-points): 58 s on 16 vCPUs (AMD EPYC).", "Our DFT code, r²SCAN single point with band energies (12 atoms, 147 k-points, bands at 4 k-points): 7 s on 4 vCPUs (AMD EPYC).", "Our DFT code, r²SCAN DFPT Γ-point phonons, permittivity and Born charges with their ground state (12 atoms, 75 k-points, further k-points of its own for the field's response): 16 s on 16 vCPUs (Intel Xeon).", "pydefect, finite-size charge corrections, 22 runs: 2 to 4 s each on 4 vCPUs (AMD EPYC), summing to 58 s.", "Our DFT code, DD-RSH-CAM single point of a supercell, 5 runs (1 k-point): from 62 s (61 atoms) to 16 min (61 atoms, spin-polarised) on 4 vCPUs (Intel Xeon), summing to 30 min.", "Its runs, timed or not, include those on the perfect crystal, and the semilocal search for the defect's structures."]}}